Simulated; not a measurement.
{"formula": "RbCd2InBr6", "space_group": "C2/c", "property": "electric field gradients and quadrupole couplings", "method": {"name": "r²SCAN+rVV10", "program": "dft", "known_error": "In our tests on 74 crystals, 83 quadrupole couplings of various elements lay typically 10% from the measured ones, and within 25% four times in five, though small ones can be far off."}, "notes": ["The gradients are for atoms at rest. Vzz is the tensor's principal value of largest size. A coupling is the size of eQVzz/h, for the isotope's tabulated quadrupole moment Q (Stone, IAEA, INDC(NDS)-0833, 2021). A site's number counts its element's sites in the structure's order.", "Spin–orbit coupling is left out, which can move the gradients at and beside In. In our tests it moved some heavy elements' by next to nothing, and Bi's in Bi₂Se₃ by over half.", "The remaining notes are on the crystal's structure and ground state.", "The gap of a halide in r²SCAN+rVV10 is typically 25 to 35% too narrow, by our tests."], "caution": "The crystal's structure or ground state is in some doubt; see the notes after the results.", "structure": {"cell": {"a": 15.317, "b": 11.753, "c": 7.575, "beta": 98.28}, "sites": [["Rb", "4e", 0, 0.1595, 0.25], ["Cd", "8f", 0.2376, 0.1088, 0.6595], ["In", "4e", 0, 0.5529, 0.25], ["Br", "8f", 0.1244, 0.369, 0.0972], ["Br", "8f", 0.1449, 0.0413, 0.9528], ["Br", "8f", 0.1527, 0.3055, 0.5938]], "relaxed_in": "r²SCAN+rVV10", "starting_structure": "a calculated one from the Alexandria database"}, "values": {"sites": {"Rb": {"Vzz_1e21_V_per_m2": 1.91, "asymmetry": 0.19, "isotope": "87Rb", "quadrupole_coupling_size_MHz": 6.16, "highest_NQR_line_MHz": 3.1}, "Cd": {"Vzz_1e21_V_per_m2": -8.14, "asymmetry": 0.65}, "In": {"Vzz_1e21_V_per_m2": -2.07, "asymmetry": 0.01, "isotope": "115In", "quadrupole_coupling_size_MHz": 38.6, "highest_NQR_line_MHz": 6.43}, "Br1": {"Vzz_1e21_V_per_m2": 24.6, "asymmetry": 0.21, "Vzz_axis": "towards a neighbouring Cd", "isotope": "79Br", "quadrupole_coupling_size_MHz": 183, "highest_NQR_line_MHz": 92.4}, "Br2": {"Vzz_1e21_V_per_m2": 20.9, "asymmetry": 0.76, "Vzz_axis": "towards a neighbouring Cd", "isotope": "79Br", "quadrupole_coupling_size_MHz": 156, "highest_NQR_line_MHz": 85.3}, "Br3": {"Vzz_1e21_V_per_m2": -16.8, "asymmetry": 0.8, "Vzz_axis": "at 90° to its shortest bond (to Cd)", "isotope": "79Br", "quadrupole_coupling_size_MHz": 126, "highest_NQR_line_MHz": 69.2}}}, "ground_state": {"method": "r²SCAN+rVV10", "program": "dft", "energy_above_hull_meV_per_atom": 74, "magnetic_order": "none"}, "notes_on_the_results": {"notes": ["By Löwdin's projections, Br1's p orbital along the axis of Vzz holds 1.73 electrons, and the two across it 1.90 each on average; Br2's p orbital along the axis of Vzz holds 1.79 electrons, and the two across it 1.93 each on average; Br3's p orbital along the axis of Vzz holds 1.95 electrons, and the two across it 1.83 each on average. These counts move charge from anions to cations, so they compare only between sites with like neighbours, and to about 0.03 electron. In our tests an imbalance of under 0.2 electron followed the gradient poorly.", "The remaining notes are on the crystal's structure and ground state.", "The crystal's relaxation moved far from the starting structure."]}, "run_times": {"this_property": ["r²SCAN+rVV10 single point with electric field gradients (20 atoms, 75 k-points): 20 s on 16 vCPUs (Intel Xeon).", "r²SCAN+rVV10 single point (20 atoms, 75 k-points): 29 s on 16 vCPUs (Intel Xeon).", "Together these used 13 vCPU-minutes."]}}